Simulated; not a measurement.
{"formula": "Y2Be2SiO7", "space_group": "P-42_1m", "property": "lattice thermal conductivity", "of": {"temperature_K": 600}, "method": {"name": "the phonons' Boltzmann equation with three-phonon, four-phonon and isotope scattering, and wave-like tunnelling between branches, on forces from r²SCAN", "program": "The DFT code, phono3py 4.13 and FourPhonon 1.3, with our own scripts for the force constants", "known_error": "In our test of r²SCAN near 300 K on 44 crystals that are bonded in three dimensions, it lay typically 13% above single crystals' measured values and 50% above polycrystals', and one in ten was off by a factor of 2."}, "notes": ["The conductivity is a mean over directions, for the perfect lattice as it is at 0 K, whether or not that survives to this temperature.", "The force constants were fitted to the forces in 58 randomly displaced supercells, with Born charges found by perturbation theory with r²SCAN.", "The strongest bonds set the cubic forces' share, which says little of a loosely held atom.", "The carriers' medians are weighted by the heat that each mode carries, and that of the free path needn't be the product of the other two. These medians follow whichever modes still carry the heat, so more scattering can raise them.", "Branches are counted from the lowest at each wavevector.", "The phonons' mesh has 225 wavevectors, and a listed mode's share of the heat is that of all its equivalent wavevectors together. The modes nearest Γ also stand for the longer waves that the mesh misses, so their shares, and those of the lowest frequencies, depend on the mesh.", "Tunnelling between branches is in the conductivity, and is left out of the shares of the heat and of the medians.", "An element's sites are numbered in the order in which the structure lists them.", "Wavevectors q are in the reciprocal axes of the conventional cell.", "The remaining notes are on the crystal's structure and ground state.", "The gap in r²SCAN is typically 20 to 30% too narrow, by our tests."], "structure": {"cell": {"a": 7.285, "c": 4.754}, "sites": [["Y", "4e", 0.1591, 0.6591, 0.4932], ["Be", "4e", 0.3631, 0.8631, 0.0407], ["Si", "2a", 0, 0, 0], ["O", "2c", 0, 0.5, 0.8186], ["O", "4e", 0.3584, 0.8584, 0.7087], ["O", "8f", 0.0814, 0.1626, 0.8007]], "relaxed_in": "r²SCAN", "starting_structure": "a measured one from the Crystallography Open Database"}, "values": {"conductivity_W_per_m_K": 4.1, "conductivity_by_axis_W_per_m_K": {"a": 4.2, "b": 4.2, "c": 3.8}, "isotopically_pure_conductivity_W_per_m_K": 4.1, "conductivity_in_100_nm_grains_W_per_m_K": 3.2, "conductivity_by_axis_within_one_100_nm_grain_W_per_m_K": {"a": 3.5, "b": 3.5, "c": 2.6}, "frequency_below_which_heat_is_carried_in_100_nm_grains_cm-1": {"50%": 91, "90%": 427}, "percent_of_heat_by_the_lowest_three_branches_in_100_nm_grains": 66, "lattice_thermal_diffusivity_mm2_per_s": 1.2, "isochoric_heat_capacity_MJ_per_m3_K": 3.44, "heat_carriers": {"median_free_path_nm": 25, "median_speed_km_per_s": 4.3, "median_lifetime_ps": 6.1, "percent_of_heat_capacity_that_carries_half_the_heat": 0.35}, "frequency_below_which_heat_is_carried_cm-1": {"50%": 74, "90%": 326}, "percent_of_heat_by_frequency_cm-1": {"0 to 100": 66, "100 to 200": 18, "200 to 300": 5, "300 to 400": 3, "400 to 500": 2, "500 to 600": 2, "over 600": 4}, "percent_of_heat_by_branch": {"1": 18, "2": 35, "3": 22, "4": 2, "5": 1, "6": 1, "7 to 72": 21}, "modes_that_carry_the_most_heat": [{"branch": 2, "at": "q = (1/5, 0, 1/9)", "equivalent_wavevectors": 8, "frequency_cm-1": 57, "speed_km_per_s": 4.5, "lifetime_ps": 18, "percent_of_heat": 10.5}, {"branch": 3, "at": "q = (0, 0, 1/9)", "equivalent_wavevectors": 2, "frequency_cm-1": 63, "speed_km_per_s": 8.0, "lifetime_ps": 21, "percent_of_heat": 9.7}, {"branch": 2, "at": "q = (1/5, 0, 0)", "equivalent_wavevectors": 4, "frequency_cm-1": 45, "speed_km_per_s": 4.8, "lifetime_ps": 19, "percent_of_heat": 7.8}, {"branch": 3, "at": "q = (1/5, 0, 0)", "equivalent_wavevectors": 4, "frequency_cm-1": 75, "speed_km_per_s": 7.4, "lifetime_ps": 6.2, "percent_of_heat": 6.2}, {"branch": 1, "at": "q = (1/5, 0, 1/9)", "equivalent_wavevectors": 8, "frequency_cm-1": 56, "speed_km_per_s": 4.5, "lifetime_ps": 8.7, "percent_of_heat": 5.2}, {"branch": 2, "at": "q = (1/5, 1/5, 1/9)", "equivalent_wavevectors": 8, "frequency_cm-1": 69, "speed_km_per_s": 4.3, "lifetime_ps": 7.6, "percent_of_heat": 3.7}, {"branch": 3, "at": "q = (1/5, 1/5, 0)", "equivalent_wavevectors": 4, "frequency_cm-1": 107, "speed_km_per_s": 7.1, "lifetime_ps": 3.6, "percent_of_heat": 2.7}, {"branch": 1, "at": "q = (1/5, 0, 0)", "equivalent_wavevectors": 4, "frequency_cm-1": 39, "speed_km_per_s": 4.1, "lifetime_ps": 8.0, "percent_of_heat": 2.4}], "heat_capacity_weighted_anharmonic_linewidth_percent_of_frequency": 3.4, "cubic_forces_at_classical_thermal_displacements_percent_of_harmonic": 20, "four_phonon_percent_of_heat_carrying_phonons_scattering": 10, "tunnelling_percent_of_conductivity": 22}, "ground_state": {"method": "r²SCAN", "program": "dft", "energy_above_hull_meV_per_atom": 0, "magnetic_order": "none"}, "notes_on_the_results": {"notes": ["The conductivity would be 9% higher without four-phonon scattering, and unchanged in the relaxation-time approximation.", "Our own correction for the longest sound waves, which phono3py's mesh samples poorly, gives 16% of the conductivity.", "The grains' walls are taken to scatter every phonon. The conductivity in grains includes 0.90 W/(m K) of tunnelling, which was calculated again with the walls' scattering added to the modes' widths. The values by axis within one grain include tunnelling.", "Tunnelling isn't calculated again for the mean values without four-phonon scattering and with one isotope of each element, but is held at 0.90 W/(m K).", "By the fitted force constants, the lowest optical mode at Γ is 115 cm⁻¹, with 70% of its kinetic energy on Y and 25% on O (17% on O3); and the lowest mode of the waves that double the cell, at X, is 86 cm⁻¹, moving the atoms mostly along c, with 61% of its kinetic energy on Y and 29% on O (18% on O3). A mode can be low because its atoms are heavy, so these shares needn't show which atom is held most loosely.", "A separate calculation of its harmonic spectrum, by frozen waves, found no imaginary mode at its own wavevectors."]}, "run_times": {"this_property": ["Drawing of randomly displaced supercells: 3 s on 4 vCPUs (AMD EPYC).", "r²SCAN single point, 58 runs: from 9 s (96 atoms, 4 k-points) to 30 s (120 atoms, 2×2×2 k-mesh) on 16 vCPUs (AMD EPYC), summing to 14 min.", "r²SCAN single point, 4 runs (72 atoms, 4 k-points): 16 to 23 s each on 4 vCPUs (AMD EPYC), summing to 79 s.", "r²SCAN DFPT permittivity and Born charges with their ground state (24 atoms, 48 k-points, further k-points of its own for the field's response): 13 s on 16 vCPUs (AMD EPYC).", "phono3py and FourPhonon, phonon Boltzmann transport with three-phonon scattering and randomly sampled four-phonon processes, after a fit of force constants to given forces (24 atoms, 225 three-phonon q-points): 3.0 min on 16 vCPUs (Intel Xeon).", "Together these used 4.7 vCPU-hours."]}}